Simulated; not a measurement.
{"formula": "TiSn9O20", "space_group": "C2/m", "property": "point defect", "of": {"defect": "interstitial O"}, "method": {"name": "HSE06 supercell at one k-point, with the atoms held where r²SCAN left them after a search in PBEsol, and corrected for its size", "program": "VASP 6.6.1, with our DFT code for the band gap and the permittivities, and pydefect 0.10.1 for the correction", "known_error": "This sort of defect wasn't checked systematically, but donors' levels deeper than 0.1 eV were 0.3 eV from measured ones on average, and anion vacancies' 0.5 eV."}, "notes": ["Charges from +2 to −2 were calculated, in a supercell of 90 atoms whose images lie 10.0 Å apart. There, at one mean-value k-point, away from Γ, VASP relaxed 17 defect structures with PBEsol, and then, with r²SCAN, the best at each charge that the defect held. A relaxation stops, often at its first step in the second functional, once it is predicted to gain under 4 meV more in the first or 8 meV in the second, and that gain is counted. One that runs out of steps may have up to 50 meV left. The size correction (after Kumagai and Oba) uses a static permittivity of 12.7 to 17.0 by axis.", "VASP then ran HSE06 on six of the defect's structures and on the perfect cell, with the atoms held. Those are the states that were stable in r²SCAN or might become so, and the hybrid hasn't tested any other charge. The valence-band top is the perfect cell's highest level, moved by r²SCAN's step from its k-point to the true top, and the gap of 3.3 eV is HSE06's by our DFT code. These values leave out spin–orbit coupling, which hardly changes the ground state's gap.", "But for a few atoms, the crystal's cell is nearly 5 copies of a smaller one. The smaller cell's bands and phonon branches are folded into this one's zone, so a gap may be direct, or a state or mode lie at Γ, only by that folding.", "Each charge's spin was chosen at a k-point that splits degenerate levels, and in PBEsol unless another came close there, so a higher one may be the true one. Only its likeliest places were calculated, so a lower one may have been missed. Only the nearest neighbours are listed, so longer bonds may be left out.", "The remaining notes are on the crystal's structure and ground state.", "The gap in r²SCAN is typically 20 to 30% too narrow, by our tests."], "caution": "Some of these results are doubtful; see the notes after them.", "structure": {"cell": {"a": 14.379, "b": 6.705, "c": 7.425, "beta": 92.48}, "sites": [["Ti", "2a", 0, 0, 0], ["Sn", "2c", 0, 0, 0.5], ["Sn", "4i", 0.1976, 0, 0.1988], ["Sn", "4i", 0.1994, 0, 0.7015], ["Sn", "4i", 0.3992, 0, 0.4013], ["Sn", "4i", 0.4012, 0, 0.9022], ["O", "4g", 0, 0.2987, 0], ["O", "4i", 0.0565, 0, 0.2469], ["O", "4i", 0.1329, 0, 0.9428], ["O", "4i", 0.2599, 0, 0.4554], ["O", "4i", 0.338, 0, 0.1451], ["O", "4i", 0.4618, 0, 0.6567], ["O", "8j", 0.1009, 0.1946, 0.5952], ["O", "8j", 0.1999, 0.3056, 0.1976]], "relaxed_in": "r²SCAN", "starting_structure": "a calculated one from the Materials Project"}, "values": {"host_band_gap_eV": 3.27, "stable_charges": [2, 1, 0], "transition_levels": [{"charges": "+2/+1", "above_valence_band_eV": 0.1, "below_conduction_band_eV": 3.16}, {"charges": "+1/0", "above_valence_band_eV": 0.67, "below_conduction_band_eV": 2.6}]}, "ground_state": {"method": "r²SCAN", "program": "our DFT code", "energy_above_hull_meV_per_atom": 11, "magnetic_order": "none"}, "notes_on_the_results": {"notes": ["As the Fermi level rises through the gap, the defect's charge goes from +2 to +1, then 0. (+2/+1) lies 0.10 eV above the valence-band top and 3.16 eV below the conduction-band bottom. (+1/0) lies 0.67 eV above the valence-band top and 2.60 eV below the conduction-band bottom. No negative state was found to be stable in the gap (though the crossing (0/−1) lies only 0.05 eV inside the conduction band).", "Counting from the valence-band top, the study from r²SCAN's energies, in the same gap, has (+2/+1) at 0.07 eV; (+1/0) at 0.88 eV; (0/−1) at 3.09 eV; (−1/−2) at 3.21 eV.", "At a charge of 0, it has 1 O at 1.51 Å. At a charge of +1, with one unpaired electron and 66% of the atoms' spin on two O, it has 1 O at 1.45 Å. At a charge of +2, it has 2 O at 1.47 to 1.71 Å.", "At a charge of +1, HSE06 leaves a force of 1.8 eV/Å, net of any in the perfect cell, on an atom, so that state might gain up to some tenths of an eV by relaxing.", "That near the valence-band top, and at so high a charge, (+2/+1) may not lie in the gap at all, given the error of the correction for the cell's size. Not every starting structure settled in the search for a distortion that traps a hole at a charge of −2, so a lower state at a charge of −1 may have been missed.", "In the study in r²SCAN, the last hole at a charge of +2 is bound hardly more deeply, if at all, than one that traps itself in the perfect crystal, which gains 0.32 eV with its self-interaction avoided. So it may belong or pass to the host, and that charge may not be stable. In such a compound of Ti, HSE06's gap may be too wide as well as too narrow, and the levels' depths err with it."]}, "run_times": {"this_property": ["Our DFT code, r²SCAN single point (30 atoms, 36 k-points): 18 s on 4 vCPUs (Intel Xeon).", "Our DFT code, HSE06 single point (30 atoms, 36 k-points): 89 s on 16 vCPUs (AMD EPYC).", "Our DFT code, r²SCAN single point with band energies (30 atoms, 50 k-points, bands at 4 k-points): 29 s on 4 vCPUs (Intel Xeon Platinum 8488C).", "Our DFT code, r²SCAN DFPT Γ-point phonons, permittivity and Born charges with their ground state (30 atoms, 48 k-points, further k-points of its own for the field's response): 3.4 min on 16 vCPUs (AMD EPYC).", "pydefect, finite-size charge corrections, 32 runs: 2 to 7 s each on 4 vCPUs, summing to 99 s.", "Its runs, timed or not, include those on the perfect crystal, and the semilocal search for the defect's structures."]}}